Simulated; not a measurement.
{"formula": "HoIr2Si2", "space_group": "P4/nmm", "property": "plasma frequency and Fermi velocity", "method": {"name": "r²SCAN", "program": "Our DFT code and BoltzTraP2 26.3.1", "known_error": "In our tests on 28 metals, its plasma frequencies missed the measured ones by 13% in the median and were mostly too high, most of all in the magnets Fe and FeSn, at 1.7 and 2.6 times the measured."}, "notes": ["BoltzTraP2 interpolated the bands from 135 irreducible k-points. The sums over the Fermi surface are at 300 K, without spin–orbit coupling. The plasma frequency is Drude's, unscreened. All electrons are taken to have one mean free path λ, which isn't calculated. Correlations that make electrons heavier are left out.", "The remaining notes are on the crystal's structure and ground state.", "A real form can lie above another if it is made at high pressure or temperature. DFT can also misrank two forms, as r²SCAN puts rutile above anatase, and hcp Co above bcc.", "Ho is calculated as trivalent, with its 4f electrons held in the core, so their moment and levels are left out. Its PAW file is pslibrary's, regenerated with an added f projector that was set by agreement with VASP.", "The ground state's values with spin–orbit coupling are our DFT code's without it, plus the changes that VASP finds in r²SCAN, since our DFT code can't add it with our PAW files that hold 4f electrons in the core."], "caution": "The crystal's structure or ground state is in some doubt; see the notes after the results.", "values": {"plasma_frequency_eV": 4.1, "rms_fermi_velocity_1e5_m_per_s": 5.04, "resistivity_times_mean_free_path_1e-16_ohm_m2": 15.8, "lowest_plasma_frequency_eV": 2.26, "highest_plasma_frequency_eV": 4.76, "resistivity_times_mean_free_path_along_best_axis_1e-16_ohm_m2": 12.0, "resistivity_times_mean_free_path_along_worst_axis_1e-16_ohm_m2": 42.8}, "structure": {"origin_choice": 2, "cell": {"a": 4.093, "c": 9.807}, "sites": [["Ho", "2c", 0.25, 0.25, 0.2536], ["Ir", "2a", 0.75, 0.25, 0], ["Ir", "2c", 0.25, 0.25, 0.6296], ["Si", "2b", 0.75, 0.25, 0.5], ["Si", "2c", 0.25, 0.25, 0.8693]], "relaxed_in": "r²SCAN", "starting_structure": "a calculated one from the Materials Project"}, "ground_state": {"method": "r²SCAN", "program": "our DFT code", "energy_above_hull_meV_per_atom": 29, "magnetic_order_without_4f_moments": "none"}, "notes_on_the_results": {"notes": ["The plasma frequency is 4.76 eV in the ab plane and 2.26 along c, with a root mean square of 4.10. On their own k-mesh, these sums have 0.42 states per eV and atom at the Fermi level.", "The resistivity times λ is 12.0 × 10⁻¹⁶ Ω m² in the ab plane and 42.8 along c, with a harmonic mean of 15.8.", "The remaining notes are on the crystal's structure and ground state.", "The crystal lies 29 meV per atom above another structure of this formula, one from the Materials Project in space group I4/mmm."]}, "run_times": {"this_property": ["Our DFT code, r²SCAN single point with band energies (10 atoms, 256 k-points, bands at 56 k-points): 16 s on 4 vCPUs (AMD EPYC).", "Our DFT code, r²SCAN single point with band energies, 2 runs (10 atoms, 256 k-points): 9 s (bands at 135 k-points) and 14 s (bands at 320 k-points) on 16 vCPUs (AMD EPYC).", "BoltzTraP2, band interpolation and Boltzmann transport, 2 runs (10 atoms, 7 bands): 4 s (56 irreducible k-points) and 5 s (135 irreducible k-points) on 4 vCPUs (AMD EPYC).", "Together these used 7.8 vCPU-minutes."]}}